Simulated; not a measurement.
{"formula": "Tm3InS6", "space_group": "Pnnm", "property": "relaxed structure and formation energy", "method": {"name": "r²SCAN", "program": "our DFT code", "known_error": "On compounds of trivalent lanthanides with 4f in the core in our tests, it missed measured volumes by 1.5% and five formation enthalpies by 0.1 eV per atom on average. Its competing phases and elements may have used any of our builds. Put on one zero, their energies agreed within 0.13 meV per atom in nine of ten, but about one magnetic run in fifty ended in another state."}, "notes": ["The hull is built from a list of measured and predicted phases of these elements, in the same method. Most of those were relaxed by a learned potential and then loosely by DFT, which in a few left the potential's cell as it was.", "A label such as Tm1 counts that element's sites, in the structure's order.", "Tm is calculated as trivalent, with its 4f electrons held in the core, so their moment and levels are left out. Its PAW file is pslibrary's, regenerated with an added f projector that was set by agreement with VASP.", "Holding 4f in the core leaves false steps in formation energy from one lanthanide to the next. The energy above the hull mostly cancels these steps. A frozen 4f shell overstates the lanthanides' contraction. In our r²SCAN tests against measured cells, insulators' volumes were typically 2% too large with Pr or Nd and 1 to 2% too small with Dy to Tm, against 0.5% too large with Y, La or Lu. Tm's empty 4f level may really lie below the conduction band, and narrow the gap.", "The gap in r²SCAN is typically 20 to 30% too narrow, by our tests."], "structure": {"cell": {"a": 13.333, "b": 16.329, "c": 3.788}, "sites": [["Tm", "4g", 0.2492, 0.1079, 0], ["Tm", "4g", 0.3101, 0.8541, 0], ["Tm", "4g", 0.4618, 0.2749, 0], ["In", "2a", 0, 0, 0], ["In", "2c", 0, 0.5, 0], ["S", "4g", 0.1115, 0.8806, 0], ["S", "4g", 0.1132, 0.2544, 0], ["S", "4g", 0.1821, 0.7126, 0], ["S", "4g", 0.1938, 0.479, 0], ["S", "4g", 0.4028, 0.5881, 0], ["S", "4g", 0.4806, 0.1058, 0]], "relaxed_in": "r²SCAN", "before_relaxation": {"source": "a calculated one from the Materials Project", "space_group": "P2_12_12", "cell": {"a": 13.259, "b": 16.5, "c": 3.823}, "sites": [["Tm", "4c", 0.0358, 0.2241, 0.2465], ["Tm", "4c", 0.1906, 0.6438, 0.2477], ["Tm", "4c", 0.2464, 0.3887, 0.2353], ["In", "2a", 0, 0, 0.8908], ["In", "2b", 0, 0.5, 0.747], ["S", "4c", 0.0209, 0.3934, 0.2461], ["S", "4c", 0.1036, 0.9053, 0.2696], ["S", "4c", 0.108, 0.1171, 0.7494], ["S", "4c", 0.1158, 0.7436, 0.7493], ["S", "4c", 0.1792, 0.2832, 0.7399], ["S", "4c", 0.1945, 0.5201, 0.7466]]}}, "values": {"formation_energy_eV_per_atom": -1.964, "energy_above_hull_meV_per_atom": 33, "band_gap_eV": 1.38, "gap_is_direct": true, "least_direct_gap_eV": 1.38, "density_g_per_cm3": 6.56, "volume_Å3_per_atom": 20.62, "magnetic_order_without_4f_moments": "none", "dimensions_of_bonding": 3, "is_polar": false, "nearest_neighbours_Å": {"In–S": 2.45, "Tm–S": 2.68}, "neighbours": {"Tm1": "8 S at 2.71 to 3.09 Å", "Tm2": "7 S at 2.68 to 2.87 Å", "Tm3": "8 S at 2.74 to 2.88 Å", "In1": "6 S (2 at 2.45 and 4 at 2.71 Å)", "In2": "6 S (4 at 2.58 and 2 at 2.61 Å) [InS₆ octahedron, angles 85 to 95°]", "S1": "1 In at 2.45 Å and 3 Tm (1 at 2.68 and 2 at 2.74 Å)", "S2 and S3": "5 Tm at 2.70 to 3.00 Å", "S4": "1 In at 2.61 Å and 4 Tm (2 at 2.78 and 2 at 2.93 Å)", "S5 and S6": "2 In at 2.58 to 2.71 Å and 3 Tm at 2.77 to 3.09 Å"}, "shortest_distances_of_other_pairs_Å": {"Tm–Tm": 3.7, "Tm–In": 3.76, "In–In": 3.79}, "lowest_mixture_of_other_formulas": [{"formula": "Tm2S3", "space_group": "Ia-3", "share_of_atoms": 0.75, "formation_energy_eV_per_atom": -2.407, "structure_is_from": "the Materials Project"}, {"formula": "In2S3", "space_group": "I4_1/amd", "share_of_atoms": 0.25, "formation_energy_eV_per_atom": -0.767, "structure_is_from": "the Materials Project"}], "energy_above_that_mixture_meV_per_atom": 33}, "notes_on_the_results": {"notes": ["DFT reaches this structure both by itself and after a learned potential has taken the relaxation's first steps. No distortion of lower symmetry was looked for, except any that an order of spins or orbitals brings, so the crystal may be unstable against one.", "The crystal's relaxation began in space group P2_12_12 with 40 atoms in the primitive cell, and ended within 0.03 Å of the higher symmetry of space group Pnnm.", "Through its 8 S, Tm1 shares faces with 3 Tm, edges with 5 Tm and 3 In, and corners with 5 Tm and 2 In. Through its 7 S, Tm2 shares a face with 1 Tm, edges with 7 Tm and 2 In, and corners with 5 Tm and 1 In. Through its 8 S, Tm3 shares faces with 4 Tm, edges with 4 Tm and 2 In, and corners with 4 Tm and 2 In. Through its 6 S, In1 shares edges with 6 Tm and 2 In, and corners with 6 Tm. Through its 6 S, In2 shares edges with 8 Tm and 2 In, and corners with 4 Tm.", "The formation energy is relative to hcp Tm (taken without spin, though weak 5d moments would lower that metal by about 25 meV per atom in r²SCAN with 4f frozen), tetragonal In and orthorhombic S₈.", "No other structure of this formula was found to lie lower.", "The relaxed crystal is itself among the listed phases, one built by analogy with a form of Gd₃InS₆.", "No moments survive from a start with parallel spins.", "The band gap is direct, at Γ."]}, "run_times": {"relaxation_and_ground_state": ["The learned potential PET-OMat, first guess at the structure, which DFT may not use (40 atoms): 10 s on 4 vCPUs (AMD EPYC).", "Our DFT code, r²SCAN single point, 2 runs (40 atoms, 12 k-points, spin-polarised): 21 to 25 s each on 16 vCPUs (AMD EPYC).", "Our DFT code, r²SCAN relaxation, 4 runs (40 atoms): from 21 s (12 k-points, 5 steps) to 29 s (60 k-points, 2 steps) on 16 vCPUs (AMD EPYC), summing to 1.8 min.", "Our DFT code, r²SCAN single point with band energies, 2 runs (40 atoms, 12 k-points): 14 s (bands at 4 k-points) and 25 s (bands at 24 k-points) on 16 vCPUs (AMD EPYC).", "Together these used 51 vCPU-minutes."]}}